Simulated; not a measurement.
{"formula": "Ti8NbMo2", "space_group": "C2/m", "property": "orbital make-up of the electronic states", "method": {"name": "r²SCAN, with Löwdin's projections of the states", "program": "our DFT code", "known_error": "In our tests on 61 crystals, our DFT code and VASP agreed within 0.05 eV on a centre and 1 point on a share nine times in ten, but another choice of orbitals often changes a share by 10 to 60% of itself, and typically moves a centre by 0.1 eV, or by 0.3 for an early metal's d and 0.7 for a metal's p."}, "notes": ["Our DFT code projects the states on free atoms' orbitals, made orthogonal by Löwdin's method, and our own script averages over energy, so counts and shares are approximate.", "A shell's centre is the mean energy of the middle 80% of its filled states, over all its element's atoms, and its marks are the means around their 10% and 90% points. Its count includes its share of the bonds, so a formally empty shell has one too.", "Energies are from the Fermi level, and states are counted down to −17 eV. A shell may have gaps between its marks, so its centre is a mean and needn't be a level. Weight in a distant band can pull a mark far out, and the centre too.", "Densities of states are of both spins, and are converged to about 5%, except beside narrow peaks and in dips. Those at the Fermi level are averaged over about 0.1 eV, so beside a steep edge they take in its tail.", "The rest of the states lies in shells that aren't named, such as most elements' outer s, or in no orbital, as between the atoms. Most metals' empty p shells aren't projected on, so their neighbours' counts and shares take in part of that weight."], "caution": "The crystal's structure or ground state is in some doubt; see the notes after the results.", "structure": {"cell": {"a": 13.277, "b": 4.614, "c": 6.835, "beta": 117.47}, "sites": [["Ti", "4i", 0.1031, 0, 0.4623], ["Ti", "4i", 0.1849, 0, 0.9426], ["Ti", "4i", 0.3514, 0, 0.7928], ["Ti", "4i", 0.45, 0, 0.2674], ["Nb", "2a", 0, 0, 0], ["Mo", "4i", 0.28, 0, 0.3673]], "relaxed_in": "r²SCAN", "starting_structure": "a calculated one from the Alexandria database"}, "values": {"filled_shells": {"Ti 3d": {"electrons_per_atom": 2.9, "centre_eV": -1.24, "lower_mark_eV": -2.8, "upper_mark_eV": -0.2}, "Nb 4d": {"electrons_per_atom": 4.6, "centre_eV": -1.45, "lower_mark_eV": -2.9, "upper_mark_eV": -0.3}, "Mo 4d": {"electrons_per_atom": 5.6, "centre_eV": -1.71, "lower_mark_eV": -3.0, "upper_mark_eV": -0.6}}, "states_at_the_fermi_level_per_eV_per_atom": 1.35, "mean_states_per_eV_per_atom_in_ranges_from_the_fermi_level": {"−1.5 to 0 eV": 1.5, "−0.3 to 0 eV": 1.47, "0 to 0.3 eV": 1.24, "0 to 1.5 eV": 0.95}, "shares_at_the_fermi_level_percent": {"Ti 3d": 69, "Mo 4d": 9, "Nb 4d": 8, "the rest": 15}, "states_at_the_fermi_level_per_eV_per_atom_of_its_element": {"Ti 3d": 1.27, "Nb 4d": 1.19, "Mo 4d": 0.64}}, "ground_state": {"method": "r²SCAN", "program": "our DFT code", "energy_above_hull_meV_per_atom": 52, "magnetic_order": "antiferromagnetic", "kind_of_order_is_decided_in_this_method": false}, "notes_on_the_results": {"notes": ["Within 1.5 eV of the Fermi level the density of states, per eV and atom and averaged over about 0.1 eV, is highest (1.76) at −1.10 eV. Within 1.5 eV of the Fermi level it is lowest (0.54) at +1.35 eV.", "The remaining notes are on the crystal's structure and ground state.", "The magnetic order is undecided, since the lowest states are too close to rank with confidence. DFT often gives a metal weak moments that the real one lacks, so this one's may not be real."]}, "run_times": {"this_property": ["Our DFT code, r²SCAN single point with density of states (22 atoms, 8×8×8 k-mesh, 15×15×15 k-mesh for the density of states, spin-polarised): 9.8 min on 16 vCPUs (AMD EPYC)."]}}